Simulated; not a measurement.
{"formula": "Zn8TeSe7", "space_group": "F-43m", "property": "point defect", "of": {"defect": "Co on Zn's site", "site": ["Zn", "16e", 0.1299, 0.1299, 0.1299]}, "method": {"name": "HSE06 supercell at one k-point, with the atoms relaxed from where r²SCAN left them after a search in PBEsol, and corrected for its size, with r²SCAN's changes of energy in a larger supercell of 128 atoms", "program": "VASP 6.6.1, with our DFT code for the band gap and the permittivities, and pydefect 0.10.1 for the correction", "known_error": "Twelve levels of V to Ni in five semiconductors, none an oxide or halide, lay 0.2 eV too near the valence band on average and up to 0.75; those tests had no larger supercell and no relaxation in the hybrid."}, "notes": ["Where Co has a partly filled d or f shell, its levels are less sure, since its starting structures and spins are r²SCAN's, and a hybrid too can misplace such a shell.", "Only the nearest neighbours are listed, so longer bonds may be left out. An element's sites are numbered in the order in which the structure lists them.", "The remaining notes are on the crystal's structure and ground state.", "The gap in r²SCAN is typically 20 to 30% too narrow, by our tests.", "With spin–orbit coupling a gap in r²SCAN is usually too narrow, so it needn't be nearer the real one than the gap without."], "structure": {"cell": {"a": 11.449}, "sites": [["Zn", "16e", 0.1299, 0.1299, 0.1299], ["Zn", "16e", 0.6247, 0.6247, 0.6247], ["Te", "4a", 0, 0, 0], ["Se", "4b", 0.5, 0.5, 0.5], ["Se", "24g", 0.5005, 0.25, 0.25]], "relaxed_in": "r²SCAN", "starting_structure": "an ordered model of a disordered alloy, made by putting other elements into a structure from the Materials Project or the Crystallography Open Database and relaxing it with the learned potential PET-OMat"}, "values": {"host_band_gap_eV": 2.07, "stable_charges": [0], "transition_levels": []}, "ground_state": {"method": "r²SCAN", "program": "our DFT code", "energy_above_hull_meV_per_atom": 13, "magnetic_order": "none"}, "notes_on_the_results": {"notes": ["Charges from +3 to −1 were calculated, in a supercell of 64 atoms whose images lie 11.4 Å apart. There, at one mean-value k-point, away from Γ, VASP relaxed 50 defect structures with PBEsol, and then, with r²SCAN, the best at each charge that the defect held. A relaxation stops, often at its first step in the second functional, once it is predicted to gain under 4 meV more in the first or 8 meV in the second, and that gain is counted. One that runs out of steps may have up to 50 meV left. The size correction (after Kumagai and Oba) uses a static permittivity of 9.7. Each of two sites of Zn had its own search through the charges. The numbers here are for the site Zn1, on which the defect costs least in r²SCAN, to within 0.05 eV, at a charge of 0.", "VASP then relaxed the perfect cell and three of the defect's structures in HSE06, on the same lattice. The perfect cell's atoms moved by up to 0.02 Å, which gained 0.01 eV, and the defect's structures were given the same moves beforehand. The valence-band top is the perfect cell's highest level, moved by r²SCAN's step from its k-point to the true top. The gap of 2.07 eV is HSE06's by our DFT code on r²SCAN's structure, less the 0.05 eV by which relaxing narrowed it at the cell's k-point. These values leave out spin–orbit coupling, which narrows the ground state's gap by 0.16 eV.", "With r²SCAN, VASP also relaxed the states that are stable or nearly so in a larger supercell, of 128 atoms whose images lie 16.2 Å apart, and corrected them likewise. That changed their energies by +0.01 eV at 0 and +0.05 eV at −1. HSE06 wasn't run in that cell, and its energies at those charges are given the same changes.", "The defect is neutral at every Fermi level, with no level found in the gap. No positive state was found to be stable in the gap. No negative state was found to be stable in the gap (though the crossing (0/−1) lies only 0.11 eV inside the conduction band).", "Counting from the valence-band top, the study from r²SCAN's energies, in HSE06's gap of 2.12 eV on r²SCAN's structure, has (0/−1) at 1.98 eV.", "At a charge of 0, with three unpaired electrons and 92% of the atoms' spin on one Co, it has 3 Se at 2.43 Å and 1 Te at 2.55 Å, where Zn had 3 Se at 2.45 Å and 1 Te at 2.59 Å.", "The defect's own relaxation in HSE06 gained 0.06 eV at +3, 0.01 eV at 0 and 0.01 eV at −1.", "The levels on the other site are only for information, and are from r²SCAN's energies in the first supercell, counted from HSE06's valence-band top. On Zn2 it costs 0.06 eV more in mid-gap, and has (0/−1) at 1.89 eV."]}, "run_times": {"this_property": ["Our DFT code, r²SCAN single point (16 atoms, 3×3×3 k-mesh): 9 s on 4 vCPUs (Intel Xeon 6975P-C).", "Our DFT code, HSE06 single point with band energies (16 atoms, 3×3×3 k-mesh, bands at 1 k-point): 46 s on 16 vCPUs (AMD EPYC).", "Our DFT code, r²SCAN single point with band energies (16 atoms, 4×4×4 k-mesh, bands at 4 k-points): 11 s on 4 vCPUs (AMD EPYC).", "Our DFT code, r²SCAN DFPT Γ-point phonons, permittivity and Born charges with their ground state (16 atoms, 4×4×4 k-mesh, 4×4×4 k-mesh for the density and further k-points of its own for the field's response): 81 s on 16 vCPUs (AMD EPYC).", "pydefect, finite-size charge corrections, 54 runs: 1 to 3 s each on 4 vCPUs, summing to 2.0 min.", "Its runs, timed or not, include those on the perfect crystal, and the semilocal search for the defect's structures."]}}